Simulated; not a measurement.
{"formula": "Tb5Ru19P12", "space_group": "P-62m", "property": "pair of antisites", "of": {"defect": "Ru and Tb on each other's sites", "charge": 0}, "method": {"name": "r²SCAN supercell, relaxed in a fixed cell", "program": "our DFT code", "known_error": "It wasn't checked against measurement; in our tests larger cells changed it by up to 0.52 eV, and may change it by more where the two atoms aren't neighbours or leave their sites."}, "notes": ["Two nearby atoms of unlike elements, from among Ru and Tb, were exchanged in a supercell of 108 atoms that repeats every 11.9 Å, and all atoms were relaxed in the fixed cell.", "An element's sites are numbered in the order in which the structure lists them.", "The remaining notes are on the crystal's structure and ground state.", "Tb is calculated as trivalent, with its 4f electrons held in the core, so their moment and levels are left out. Its PAW file is pslibrary's, regenerated with an added f projector that was set by agreement with VASP."], "structure": {"cell": {"a": 12.452, "c": 3.966}, "sites": [["Tb", "2c", "1/3", "2/3", 0], ["Tb", "3g", 0.1838, 0, 0.5], ["Ru", "1a", 0, 0, 0], ["Ru", "3f", 0.5548, 0, 0], ["Ru", "3g", 0.7169, 0, 0.5], ["Ru", "6j", 0.185, 0.8076, 0], ["Ru", "6k", 0.1254, 0.4922, 0.5], ["P", "3f", 0.3735, 0, 0], ["P", "3f", 0.8147, 0, 0], ["P", "6k", 0.1716, 0.6946, 0.5]], "relaxed_in": "r²SCAN", "starting_structure": "a calculated one from the Materials Project"}, "values": {"energy_to_exchange_two_nearby_atoms_eV": 3.13}, "ground_state": {"method": "r²SCAN", "program": "our DFT code", "energy_above_hull_meV_per_atom": 0, "magnetic_order_without_4f_moments": "none"}, "notes_on_the_results": {"notes": ["The cheapest pair is Ru2–Tb2 (5.22 Å), whose exchange takes 3.13 eV.", "The mean distance to the atoms that were nearest to each site goes from 2.26 to 2.68 Å with Tb on Ru2's site (1 P) and from 3.11 to 2.97 Å with Ru on Tb2's site (10 Ru and 6 P, which end at 2.70 to 3.43 Å). Those atoms are each site's nearest before the swap, and needn't be so afterwards. The distances that shorten by 0.4 Å or more, to under 3.6 Å, are 1 Ru–Ru from 3.97 to 2.68 Å, 2 Ru–Ru from 3.35 to 2.89 Å, 2 Ru–Ru from 4.04 to 3.21 Å and 2 Ru–Ru from 4.04 to 3.37 Å. In all, 2 Ru move by 0.7 to 0.8 Å.", "The exchanged atoms' moments: Ru +0.7 μB, against +0.0 on its own site. Each is counted in a sphere whose size follows the atom's shortest bond, so part of a change can come from that. It has a moment of 0.89 μB.", "A learned potential (PET-OMat) gave DFT its first guesses, and found no other low minimum by pushing the atoms around this pair, leaving aside any in which it goes back. Also relaxed: Ru2–Tb2 (5.03 Å), 0.19 eV higher; Ru1–Tb2 (3.03 Å), 0.67 eV higher; Ru2–Tb1 (3.66 Å), 1.08 eV higher. That comparison is only on the relaxation's coarser k-points. Further pairs were relaxed only with that potential, which puts Ru4–Tb2 (3.12 Å), Ru5–Tb2 (3.35 Å), Ru5–Tb1 (3.12 Å) and 4 more higher, though it can misrank them."]}, "run_times": {"this_property": ["The learned potential PET-OMat, relaxations of a supercell with an antisite pair (108 atoms, 11 defect positions): 52 s on 16 vCPUs (Intel Xeon).", "Our DFT code, r²SCAN relaxation in a fixed cell, 7 runs (108 atoms, 3×3×3 k-mesh): from 3.5 min (6 steps) to 19 min (spin-polarised, 7 steps) on 16 vCPUs (AMD EPYC), summing to 55 min.", "Our DFT code, r²SCAN single point, 7 runs: from 56 s (36 atoms, 375 k-points) to 16 min (108 atoms, 3×3×3 k-mesh, spin-polarised) on 16 vCPUs, summing to 55 min.", "Our DFT code, r²SCAN single point (36 atoms, 81 k-points): 75 s on 4 vCPUs (AMD EPYC).", "Our DFT code, r²SCAN single point (108 atoms, 5×5×5 k-mesh, spin-polarised): 22 min on 32 vCPUs (Intel Xeon).", "Together these used 41 vCPU-hours.", "Its runs, timed or not, include those on the perfect crystal."]}}